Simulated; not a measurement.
{"formula": "La2CoCu2", "space_group": "C2/m", "property": "magnetic ground state among collinear orders", "method": {"name": "r²SCAN", "program": "dft", "known_error": "On metals of V to Ni other than oxides and halides in our tests, it told rightly whether a magnet has a net moment or is an antiferromagnet in 82 of 96, made strong magnets' net moments 14% too large on average, and gave moments to 13 of 22 that have no magnetic order. Its competing phases and elements may have used any of our builds. Put on one zero, their energies agreed within 0.13 meV per atom in nine of ten, but about one magnetic run in fifty ended in another state."}, "notes": ["The moments are spins alone, and a site's is that within a sphere whose radius is about 0.4 of its atom's shortest bond.", "A label such as La1 counts that element's sites, in the structure's order.", "r²SCAN puts the magnetic metals Cr, Fe and Co too low in energy beside many of their compounds, so one that has been made can seem unstable, most of all where that element is among its competing phases.", "Plain r²SCAN's moments in the antiferromagnetic metals that we tested were about right where the measured ones are large, but 1 to 2 μB too high where those are about 2 μB or less. Plain r²SCAN also gives moments, small or large, to many metals that have no magnetic order."], "caution": "Some of these results are doubtful; see the notes after them.", "structure": {"cell": {"a": 10.863, "b": 3.966, "c": 11.705, "beta": 118.31}, "sites": [["La", "4i", 0.0628, 0, 0.357], ["La", "4i", 0.2047, 0, 0.1165], ["Co", "4i", 0.2554, 0, 0.6828], ["Cu", "4i", 0.3776, 0, 0.4185], ["Cu", "4i", 0.499, 0, 0.1137]], "relaxed_in": "r²SCAN", "starting_structure": "a calculated one from the Alexandria database"}, "values": {"magnetic_order": "antiferromagnetic", "kind_of_order_is_decided_in_this_method": true, "net_moment_μB_per_formula_unit": 0.0, "site_moments_μB": {"La1": [0.04, -0.04], "La2": [0.08, -0.08], "Co": [1.43, -1.43], "Cu1": [0.05, -0.05]}, "list_of_orders": [{"order": "the ground state's order (spins opposed in none of the Co–Co pairs at 3.97 Å, all at 4.67 Å, none at 5.16 Å and all at 6.78 Å)", "energy_meV_per_magnetic_atom": -14.4}, {"order": "spins opposed in none of the Co–Co pairs at 3.97 Å, all at 4.67 Å, none at 5.16 Å and none at 6.78 Å", "energy_meV_per_magnetic_atom": -3.9}, {"order": "parallel spins", "energy_meV_per_magnetic_atom": 0}, {"order": "spins opposed in none of the Co–Co pairs at 3.97 Å, all at 4.67 Å, all at 5.16 Å and all at 6.78 Å", "energy_meV_per_magnetic_atom": 16.2}, {"order": "spins opposed in all of the Co–Co pairs at 3.97 Å, half at 4.67 Å, none at 5.16 Å and none at 6.78 Å", "energy_meV_per_magnetic_atom": 29}]}, "ground_state": {"method": "r²SCAN", "program": "dft", "energy_above_hull_meV_per_atom": 92}, "notes_on_the_results": {"notes": ["By their coarse meshes of k-points, the list's energies can be several meV off.", "Spins are parallel out to 3.97 Å, and opposed in all of the Co–Co pairs at 4.67 Å and in none at 5.16 Å.", "This is the lowest state found from 20 collinear starts. The list's distances and energies, per Co, are from rougher runs with fewer k-points, on one structure close to the final one. With the two compared states relaxed and with the full k-points, this state lies 11.9 meV per Co below parallel spins. The list leaves out further states, from +31 up."]}}